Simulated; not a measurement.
{"formula": "Cd2TeSe", "space_group": "I-42d", "property": "surface energy and band edges", "of": {"face": "(0 0 1)", "termination": "half a plane of Cd, with TeSe at 1.57 Å beneath it as cut"}, "method": {"name": "r²SCAN+rVV10 on a slab, with HSE06 for the band edges that are marked so", "program": "dft", "known_error": "In our tests on ten faces, ionisation energies were on average 0.4 eV off in HSE06 and 0.8 in r²SCAN, and up to 1.1 and 1.7 too low (MgO), and seven faces' affinities 0.3 and 0.4 eV off on average, and up to 0.9 and 1.2; the surface energy is untested."}, "notes": ["The cut leaves half of one plane on each side, and a face that ends in a whole plane can have very different values.", "The cut breaks 5.0 Cd–Se (2.65 Å) and 5.0 Cd–Te (2.81 Å) bonds per nm², for the two new faces together.", "The slab is bare and stoichiometric. A learned potential (PET-OMat) chose its cut and starting positions, from which r²SCAN+rVV10 relaxed it, with its middle held. A reconstruction may have been missed.", "The remaining notes are on the crystal's structure and ground state.", "Without spin–orbit coupling, a narrow gap in r²SCAN+rVV10 of a compound of Sb, Te, Hg or Tl can be too wide as well as too narrow.", "With spin–orbit coupling a gap in r²SCAN+rVV10 is usually too narrow, so it needn't be nearer the real one than the gap without."], "caution": "Some of these results are doubtful; see the notes after them.", "structure": {"cell": {"a": 6.309, "c": 12.603}, "sites": [["Cd", "8d", 0.2721, 0.25, 0.125], ["Te", "4a", 0, 0, 0], ["Se", "4b", 0, 0, 0.5]], "relaxed_in": "r²SCAN+rVV10", "starting_structure": "a calculated one from the Alexandria database", "slab": {"atoms": 24, "thickness_A": 18.9, "surface_cell": {"a": 6.31, "b": 6.31, "gamma": 90.0}}}, "values": {"surface_energy_J_per_m2": 0.5, "ionisation_energy_eV": 5.46, "electron_affinity_eV": 4.42, "ionisation_energy_hse06_eV": 5.68, "electron_affinity_hse06_eV": 4.21, "gap_at_face_eV": 1.03, "tensile_surface_stress_averaged_over_directions_N_per_m": 0.1, "outer_atoms_move_out_from_slab_middle_A": {"Cd": -1.41}}, "ground_state": {"method": "r²SCAN+rVV10", "program": "dft", "energy_above_hull_meV_per_atom": 7, "magnetic_order": "none"}, "notes_on_the_results": {"notes": ["Relaxing moves Cd atoms by up to 1.4 Å, so the values are of a face that has rearranged, and may no longer end as it was cut.", "The values leave out spin–orbit coupling, which takes the crystal's gap from 1.03 to 0.85 eV, and can move both band edges."]}, "run_times": {"this_property": ["The learned potential PET-OMat, first guess at the structure, which DFT may not use (8 atoms): 13 s on 4 vCPUs (AMD EPYC).", "The learned potential PET-OMat, screening and relaxations of candidate slabs, 3 runs (at most 128 atoms): from 44 s (1 face) to 5.2 min (13 faces) on 16 vCPUs, summing to 7.2 min.", "r²SCAN+rVV10 relaxation in a fixed cell, 6 runs (cell with vacuum): from 1.9 min (16 atoms, 9 k-points, 4 steps) to 20 min (64 atoms, 3 k-points, 5 steps) on 16 vCPUs, summing to 42 min.", "r²SCAN+rVV10 single point, 6 runs (cell with vacuum): from 34 s (24 atoms, 16 k-points) to 7.1 min (64 atoms, 8 k-points) on 16 vCPUs, summing to 15 min.", "r²SCAN+rVV10 single point, 6 runs: from 23 s (8 atoms, 4×4×4 k-mesh) to 96 s (16 atoms, 16 k-points, cell with vacuum) on 4 vCPUs, summing to 5.0 min.", "r²SCAN+rVV10 single point with band energies, 3 runs (cell with vacuum): from 65 s (24 atoms, 16 k-points, bands at 16 k-points) to 27 min (64 atoms, 8 k-points, bands at 14 k-points) on 16 vCPUs (AMD EPYC), summing to 32 min.", "r²SCAN+rVV10 single point with band energies, 2 runs (8 atoms, bands at 1 k-point): 23 s (32 k-points) and 25 s (75 k-points) on 4 vCPUs (Intel Xeon).", "HSE06 single point, 3 runs: from 57 s (8 atoms, 75 k-points) to 5.8 min (24 atoms, 4 k-points, cell with vacuum) on 16 vCPUs (AMD EPYC), summing to 8.8 min.", "HSE06 single point (40 atoms, 2 k-points, cell with vacuum): 16 min on 32 vCPUs (AMD EPYC).", "Together these used 37 vCPU-hours.", "These runs were for 3 cuts of its faces together."]}}